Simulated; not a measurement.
{"formula": "ZrTeO5", "space_group": "C2/c", "property": "spin–orbit splittings at the band edges", "method": {"name": "r²SCAN with spin–orbit coupling", "program": "dft", "known_error": "In our tests on 11 semiconductors with no atom heavier than tellurium, r²SCAN's split-off energies were typically 5% under the measured ones (in Carrier and Wei, arXiv:cond-mat/0403409), while its gaps are usually too narrow, and its spin splittings have had only one test against measurement (Sakano et al., arXiv:1205.3005)."}, "notes": ["The bands, and so the gap, were made self-consistent with spin–orbit coupling, with no atom moved.", "The crystal has an inversion, which with time reversal keeps every level twofold, so no band's spins are split.", "Coordinates of k are in the reciprocal axes of the conventional cell.", "The remaining notes are on the crystal's structure and ground state.", "The gap in r²SCAN is typically 20 to 30% too narrow, by our tests."], "values": {"r²SCAN_gap_without_the_coupling_eV": 2.56, "r²SCAN_gap_with_the_coupling_eV": 2.57, "valence_top_at": "Γ", "conduction_bottom_at": "zone-boundary point k = (1, 0, 0)", "valence_spin_splitting_meV": 0, "valence_spin_splitting_coefficient_α_eV_Å": 0, "conduction_spin_splitting_meV": 0, "conduction_spin_splitting_coefficient_α_eV_Å": 0}, "structure": {"cell": {"a": 8.547, "b": 6.223, "c": 7.372, "beta": 115.44}, "sites": [["Zr", "4e", 0, 0.4632, 0.25], ["Te", "4a", 0, 0, 0], ["O", "4e", 0, 0.1014, 0.25], ["O", "8f", 0.012, 0.3028, 0.9667], ["O", "8f", 0.2407, 0.0226, 0.6251]], "relaxed_in": "r²SCAN", "starting_structure": "a guess, made by putting other elements into another crystal's structure, and relaxing or resizing it with learned potentials"}, "ground_state": {"method": "r²SCAN", "program": "dft", "energy_above_hull_meV_per_atom": 0, "magnetic_order": "none"}, "notes_on_the_results": {"notes": ["Without the coupling, neither edge is a threefold level that lies clear of the other bands, so no split-off energy is given."]}, "run_times": {"this_property": ["r²SCAN+SOC single point with band energies (14 atoms, 63 k-points, with a search for the band edges over many further k-points): 17 s on 16 vCPUs (AMD EPYC)."]}}